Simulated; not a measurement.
{"formula": "YCuMg30O32", "space_group": "P4/mmm", "property": "spin–orbit splittings at the band edges", "method": {"name": "r²SCAN with spin–orbit coupling", "program": "dft", "known_error": "In our tests on 11 semiconductors with no atom heavier than tellurium, r²SCAN's split-off energies were typically 5% under the measured ones (in Carrier and Wei, arXiv:cond-mat/0403409), while its gaps are usually too narrow, and its spin splittings have had only one test against measurement (Sakano et al., arXiv:1205.3005)."}, "notes": ["The bands, and so the gap, were made self-consistent with spin–orbit coupling, with no atom moved.", "The crystal has an inversion, which with time reversal keeps every level twofold, so no band's spins are split.", "But for a few atoms, the crystal's cell is nearly 32 copies of a smaller one. The smaller cell's bands and phonon branches are folded into this one's zone, so a gap may be direct, or a state or mode lie at Γ, only by that folding.", "The remaining notes are on the crystal's structure and ground state.", "r²SCAN binds monovalent Cu in oxides too weakly against divalent Cu and the metal, by about 0.1 eV for each Cu atom in our test against measurement. So it makes Cu₂O unstable against CuO and Cu, though the real one is stable.", "r²SCAN puts Cu's and Ag's filled d levels too high, so such a compound's gap is typically 0.8 to 1.5 eV too narrow, and can close."], "structure": {"cell": {"a": 8.486, "c": 8.481}, "sites": [["Y", "1a", 0, 0, 0], ["Cu", "1c", 0.5, 0.5, 0], ["Mg", "1b", 0, 0, 0.5], ["Mg", "1d", 0.5, 0.5, 0.5], ["Mg", "2e", 0, 0.5, 0.5], ["Mg", "2f", 0, 0.5, 0], ["Mg", "4j", 0.2596, 0.2596, 0], ["Mg", "4k", 0.2519, 0.2519, 0.5], ["Mg", "8s", 0.2575, 0, 0.2557], ["Mg", "8t", 0.2536, 0.5, 0.2486], ["O", "2g", 0, 0, 0.2597], ["O", "2h", 0.5, 0.5, 0.2634], ["O", "4i", 0, 0.5, 0.2535], ["O", "4l", 0.2582, 0, 0], ["O", "4m", 0.2505, 0, 0.5], ["O", "4n", 0.2377, 0.5, 0], ["O", "4o", 0.2481, 0.5, 0.5], ["O", "8r", 0.2495, 0.2495, 0.2495]], "relaxed_in": "r²SCAN", "starting_structure": "a calculated one from the Materials Project"}, "values": {"r²SCAN_gap_without_the_coupling_eV": 1.78, "r²SCAN_gap_with_the_coupling_eV": 1.76, "valence_top_at": "R", "conduction_bottom_at": "Γ", "valence_spin_splitting_meV": 0, "valence_spin_splitting_coefficient_α_eV_Å": 0, "conduction_spin_splitting_meV": 0, "conduction_spin_splitting_coefficient_α_eV_Å": 0}, "ground_state": {"method": "r²SCAN", "program": "dft", "energy_above_hull_meV_per_atom": 50, "magnetic_order": "none"}, "notes_on_the_results": {"notes": ["Without the coupling, neither edge is a threefold level that lies clear of the other bands, so no split-off energy is given."]}, "run_times": {"this_property": ["r²SCAN+SOC single point with band energies (64 atoms, 3×3×3 k-mesh, with a search for the band edges over many further k-points): 27 s on 16 vCPUs (AMD EPYC)."]}}